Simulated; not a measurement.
{"formula": "NaTlCeCl6", "space_group": "P-31c", "property": "effective masses", "method": {"name": "r²SCAN+rVV10 without spin–orbit coupling or phonons, as the bare bands' conductivity masses, averaged over each edge's carriers at 300 K", "program": "The DFT code and BoltzTraP2 26.3.1"}, "notes": ["A carrier's mass is the harmonic mean over directions.", "The distance to the next band is the least at one k-point, among the states within 0.1 eV of the edge.", "A density-of-states mass gives the effective density of states at 300 K, and can lie under the conductivity mass where a band isn't parabolic.", "Spin–orbit coupling on its heavy atoms can change the masses markedly.", "Values are capped at 50 mₑ. A heavier mass is only rough, and the interpolation's noise can make it far too light.", "The remaining notes are on the crystal's structure and ground state.", "Without spin–orbit coupling, the gap in r²SCAN+rVV10 of a halide of Tl or Pb is typically about 10% too narrow."], "caution": "Some of these results are doubtful; see the notes after them.", "structure": {"cell": {"a": 7.074, "c": 12.886}, "sites": [["Na", "2c", "1/3", "2/3", 0.25], ["Tl", "2b", 0, 0, 0], ["Ce", "2d", "2/3", "1/3", 0.25], ["Cl", "12i", 0.015, 0.3772, 0.6329]], "relaxed_in": "r²SCAN+rVV10", "starting_structure": "a calculated one from the Alexandria database"}, "values": {"electron_mass_mₑ": "over 50", "electron_masses_by_direction_mₑ": {"in the ab plane": "over 50", "along c": "over 50"}, "electron_density_of_states_mass_mₑ": 41, "effective_density_of_conduction_states_at_300_K_per_cm3": 6.6e+21, "conduction_bottom_at": "Γ", "distance_to_the_next_conduction_band_eV": 0.0, "hole_mass_mₑ": 1.1, "hole_masses_by_direction_mₑ": {"in the ab plane": 1.3, "along c": 0.89}, "hole_density_of_states_mass_mₑ": 1.1, "effective_density_of_valence_states_at_300_K_per_cm3": 2.8e+19, "valence_top_at": "Γ", "distance_to_the_next_valence_band_eV": 0.34}, "ground_state": {"method": "r²SCAN+rVV10", "program": "dft", "energy_above_hull_meV_per_atom": 36, "magnetic_order": "none"}, "notes_on_the_results": {"notes": ["Electrons, whose edge lies at Γ: 14000 mₑ in the ab plane and 4700 along c, with a harmonic mean of 8300. Their density-of-states mass, with all bands and valleys, is 41.2 mₑ. At the edge's own wavevector, the next band lies 0.01 eV higher. Among the states within 0.1 eV of the edge, that vertical distance falls to zero.", "With spin–orbit coupling the conduction bottom is at M, so the electrons' masses may differ from these.", "The gap of these bands, 0.96 eV, is well under HSE06's with spin–orbit coupling, 1.91, so their edges may be other states than the real ones, or have other shapes.", "The conduction band may be cerium's 4f, which r²SCAN misplaces."], "on_the_method": {"known_error": "We have no test on bands as narrow as its electrons', whose masses depend strongly on the functional, and whose real carriers often hop as small polarons."}}, "run_times": {"this_property": ["r²SCAN+rVV10 single point with band energies, 6 runs (18 atoms, 48 k-points): from 9 s (bands at 20 k-points) to 35 s (bands at 320 k-points) on 16 vCPUs (AMD EPYC), summing to 1.9 min.", "r²SCAN+rVV10 single point with band energies (18 atoms, 48 k-points, bands at 1 k-point): 17 s on 4 vCPUs (Intel Xeon).", "BoltzTraP2, band interpolation and Boltzmann transport (18 atoms, 16 bands, 103 irreducible k-points): 19 s on 4 vCPUs (AMD EPYC).", "Together these used 32 vCPU-minutes."]}}